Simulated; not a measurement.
{"formula": "Ca4VF10", "space_group": "C2/m", "property": "band gap", "method": {"name": "HSE06, without phonons or spin–orbit coupling", "program": "dft", "known_error": "In our tests on 44 magnetic insulators of 3d metals, HSE06 missed the measured gap, mostly an edge of absorption, by 0.7 eV on average, and was usually too wide."}, "notes": ["Whether the gap is direct is judged in the zone of the magnetic cell, which is twice as large as the crystal's primitive cell and folds its bands.", "Excitations within a partly filled d shell can absorb light far below this gap.", "The remaining notes are on the crystal's structure and ground state.", "r²SCAN+U can choose the wrong magnetic order, or give one to a crystal that really has none."], "values": {"band_gap_eV": 3.8, "gap_type": "indirect", "least_direct_gap_eV": 3.86, "sizes_of_the_largest_moments_within_atomic_spheres_μB": {"V": 2.36}}, "structure": {"cell": {"a": 6.841, "b": 3.722, "c": 15.459, "beta": 96.68}, "sites": [["Ca", "4i", 0.1969, 0, 0.6026], ["Ca", "4i", 0.409, 0, 0.1918], ["V", "2a", 0, 0, 0], ["F", "4i", 0.0643, 0, 0.1391], ["F", "4i", 0.1487, 0, 0.4491], ["F", "4i", 0.2453, 0, 0.7565], ["F", "4i", 0.3619, 0, 0.0425], ["F", "4i", 0.4575, 0, 0.3458]], "relaxed_in": "r²SCAN+U (U = 1 eV on V)", "starting_structure": "a calculated one from the Alexandria database"}, "ground_state": {"method": "r²SCAN+U", "program": "dft", "energy_above_hull_meV_per_atom": 50, "band_gap_eV": 2.57, "magnetic_order": "antiferromagnetic"}, "notes_on_the_results": {"notes": ["The remaining notes are on the crystal's structure and ground state.", "The crystal's relaxation began in space group R-3m with 15 atoms in the primitive cell, and didn't keep that symmetry."]}, "run_times": {"this_property": ["HSE06 single point with band energies (30 atoms, 36 k-points, bands at 3 k-points, spin-polarised): 81 s on 16 vCPUs (AMD EPYC)."]}}